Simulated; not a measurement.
{"material": "amorphous Co₈₆B₁₄", "nominal_atomic_percent": {"B": 14.0, "Co": 86.0}, "how_its_cells_were_made": "The learned potential PET-OMat-S 1.0 cooled 4 melts of about 100 atoms (starting temperature 2400 to 2800 K) at 66 to 76 K/ps, with its pressure corrected to DFT's, to 45% of their starting temperature, and then to 300 K in a few ps. VASP, in r²SCAN at one k-point, with collinear spin from a ferromagnetic start, then relaxed each glass's atoms and volume at 0 K. So fast a quench leaves more disorder than a real glass has, and the composition may really crystallise or unmix.", "cell": "Number 1 of 4. One cell's values scatter about the glass's.", "atoms_in_the_cell": {"B": 14, "Co": 86}, "structure": {"method": "A learned potential's quench, relaxed in r²SCAN by VASP.", "cubic_cell_side_angstrom": 10.045, "positions_angstrom": {"B": [[3.47, 1.58, 2.64], [8.94, 2.86, 0.48], [3.49, 8.34, 3.06], [4.74, 5.89, 7.3], [6.64, 2.43, 7.33], [10.0, 5.65, 0.68], [9.18, 8.08, 4.09], [7.7, 5.07, 8.79], [5.77, 1.44, 4.48], [5.6, 4.53, 3.73], [9.06, 1.46, 4.28], [6.34, 6.31, 6.6], [4.16, 0.42, 9.57], [6.45, 5.37, 9.96]], "Co": [[5.96, 4.72, 1.8], [0.37, 5.1, 6.53], [3.57, 1.88, 4.64], [4.09, 6.16, 2.89], [1.36, 5.54, 4.37], [5.23, 2.65, 2.97], [4.78, 7.77, 6.55], [1.07, 1.6, 4.18], [9.71, 4.65, 8.84], [9.72, 9.29, 9.35], [8.21, 0.85, 7.76], [6.77, 6.24, 3.4], [2.62, 5.76, 6.63], [9.43, 2.17, 2.35], [3.8, 3.6, 6.54], [0.61, 7.57, 0.7], [8.55, 8.33, 7.52], [8.7, 6.85, 9.57], [3.8, 4.69, 8.59], [0.86, 9.84, 1.24], [7.52, 3.5, 3.32], [2.13, 8.76, 9.31], [5.16, 1.24, 6.5], [2.88, 7.49, 1.17], [6.27, 6.82, 8.56], [2.85, 7.32, 4.77], [3.51, 4.22, 4.12], [7.31, 8.96, 9.47], [6.33, 9.25, 7.38], [2.4, 1.24, 6.65], [4.84, 0.13, 3.21], [6.05, 1.07, 9.01], [9.7, 9.86, 3.28], [2.31, 8.29, 6.87], [1.74, 3.44, 5.51], [1.9, 5.59, 9.67], [3.39, 9.77, 1.23], [3.99, 2.19, 8.37], [8.72, 9.68, 5.52], [0.15, 7.52, 5.91], [1.6, 3.38, 7.82], [7.36, 0.95, 3.13], [7.35, 4.82, 5.32], [3.52, 7.08, 8.53], [9.49, 3.5, 4.74], [1.66, 5.7, 2.02], [8.58, 3.53, 7.01], [2.58, 3.25, 9.91], [6.93, 7.07, 1.03], [6.87, 2.46, 1.25], [6.18, 4.45, 7.5], [1.88, 1.79, 1.54], [6.16, 0.05, 1.21], [8.99, 6.82, 2.28], [7.42, 7.56, 5.44], [8.61, 8.96, 1.38], [1.55, 3.49, 3.04], [4.4, 1.86, 0.85], [3.6, 4.12, 1.69], [7.56, 1.84, 5.54], [1.08, 7.83, 3.19], [8.37, 0.94, 0.31], [5.16, 8.04, 1.92], [5.42, 3.61, 9.78], [0.58, 9.82, 7.43], [5.18, 7.87, 4.25], [1.18, 9.51, 5.2], [7.31, 8.56, 3.2], [0.59, 3.75, 0.82], [4.95, 8.56, 9.67], [9.11, 6.02, 4.56], [7.6, 3.01, 9.04], [3.89, 9.73, 7.79], [6.33, 9.68, 5.14], [8.18, 4.7, 0.82], [8.34, 6.03, 7.15], [3.7, 9.58, 5.3], [5.65, 3.24, 5.31], [2.08, 0.99, 9.21], [2.31, 9.97, 3.25], [10.01, 2.0, 8.89], [4.97, 5.65, 5.28], [0.65, 7.05, 8.2], [4.57, 6.07, 0.4], [9.59, 4.66, 2.75], [10.02, 1.73, 6.31]]}}, "density": {"method": "The volume that VASP's r²SCAN gave after the learned potential's quench.", "known_error": "Against 31 measured amorphous metals it was 3% high on average, and its root-mean-square error in a change was 9%.", "g_per_cm3": 8.55}}